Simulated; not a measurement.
{"formula": "Co3Rh4", "space_group": "I4/mmm", "property": "relaxed structure and formation energy", "method": {"name": "r²SCAN", "program": "dft", "known_error": "On magnetic metals in our tests, it missed measured formation enthalpies by 0.08 eV per atom and volumes by 2% on average. Its competing phases and elements may have used any of our builds. Put on one zero, their energies agreed within 0.13 meV per atom in nine of ten, but about one magnetic run in fifty ended in another state."}, "notes": ["A learned potential took the relaxation's first steps, and DFT finished it. No distortion of lower symmetry was looked for, except any that an order of spins or orbitals brings, so the crystal may be unstable against one.", "The hull is built from a list of measured and predicted phases of these elements, in the same method. Most of those were relaxed by a learned potential and then loosely by DFT, which in a few left the potential's cell as it was.", "In our tests the cohesive energies of 22 transition metals missed by 0.4 eV per atom on average, and a compound carries its elements' errors in proportion.", "The states at the Fermi level are averaged over about 0.1 eV.", "A label such as Co1 counts that element's sites, in the structure's order.", "The formation energy is relative to ferromagnetic fcc Co (lower in r²SCAN than its usual form) and fcc Rh.", "Our list of phases has no other structure of this formula, so none was compared.", "r²SCAN puts the magnetic metals Cr, Fe and Co too low in energy beside many of their compounds, so one that has been made can seem unstable, most of all where that element is among its competing phases. In our tests, the formation energies of CoSb, Co₂P, Zr₂Co, HfCo₂, FeGe, FeSi and Cr₃Si lay about 0.1 to 0.2 eV per atom above measured ones, but those of Pt's alloys with Cr or Fe (CrPt₃, FePt, FePt₃ and Fe₃Pt) lay about as far below.", "The calculation leaves out spin–orbit coupling, which is strong on Rh, and can change or remove the moments, and with them the order and any gap.", "r²SCAN can give a metal moments that are too large, or that the real one lacks, and can choose the wrong order."], "values": {"formation_energy_eV_per_atom": 0.037, "energy_above_hull_meV_per_atom": 60, "cohesive_energy_eV_per_atom": 5.1, "band_gap_eV": 0.0, "states_at_fermi_level_per_eV_per_atom": 0.96, "unenhanced_sommerfeld_coefficient_mJ_per_K2_per_mol_of_atoms": 2.27, "density_g_per_cm3": 10.87, "volume_Å3_per_atom": 12.84, "magnetic_order": "ferromagnetic", "kind_of_order_is_decided_in_this_method": true, "net_moment_μB_per_formula_unit": 9.96, "dimensions_of_bonding": 3, "is_polar": false, "nearest_neighbours_Å": {"Co–Co": 2.39, "Co–Rh": 2.56}, "neighbours": {"Co1": "8 Rh at 2.58 Å and 4 Co at 2.72 Å [cuboctahedron]", "Co2": "8 Co (4 at 2.39 and 4 at 2.72 Å) and 4 Rh at 2.56 Å", "Rh1": "4 Co at 2.56 Å and 8 Rh (4 at 2.72 and 4 at 2.75 Å)", "Rh2": "4 Co at 2.58 Å and 8 Rh (4 at 2.72 and 4 at 2.75 Å) [cuboctahedron]"}, "lowest_mixture_of_other_formulas": [{"formula": "Co7Rh6", "space_group": "R-3m", "share_of_atoms": 0.796, "formation_energy_eV_per_atom": -0.029, "structure_is_from": "our own calculations"}, {"formula": "Rh", "share_of_atoms": 0.204}], "energy_above_that_mixture_meV_per_atom": 60}, "structure": {"cell": {"a": 2.718, "c": 24.344}, "sites": [["Co", "2a", 0, 0, 0], ["Co", "4e", 0, 0, 0.2792], ["Rh", "4e", 0, 0, 0.151], ["Rh", "4e", 0, 0, 0.4296]], "relaxed_in": "r²SCAN", "before_relaxation": {"source": "a calculated one from the Alexandria database", "space_group": "I4/mmm", "cell": {"a": 2.678, "c": 25.226}, "sites": [["Co", "2a", 0, 0, 0], ["Co", "4e", 0, 0, 0.2814], ["Rh", "4e", 0, 0, 0.1481], ["Rh", "4e", 0, 0, 0.4297]]}}, "run_times": {"relaxation_and_ground_state": ["The learned potential PET-OMat, first guess at the structure, which DFT may not use (7 atoms): 11 s on 4 vCPUs (AMD EPYC).", "r²SCAN single point, 25 runs: from 10 s (7 atoms, 484 k-points, light settings) to 34 s (7 atoms, 968 k-points, spin-polarised) on 4 vCPUs, summing to 7.2 min.", "r²SCAN single point, 17 runs (spin-polarised, light settings): from 7 s (14 atoms, 256 k-points) to 24 s (28 atoms, 128 k-points) on 16 vCPUs, summing to 3.2 min.", "r²SCAN relaxation, 7 runs (spin-polarised): from 12 s (7 atoms, 400 k-points, 7 steps) to 59 s (14 atoms, 240 k-points, 14 steps) on 16 vCPUs (AMD EPYC), summing to 3.0 min.", "r²SCAN single point (7 atoms, 484 k-points, spin-polarised, light settings): 93 s on 4 vCPUs (AMD EPYC).", "r²SCAN single point with band energies (7 atoms, 968 k-points, bands at 218 k-points, spin-polarised): 16 s on 16 vCPUs (AMD EPYC).", "Together these used 2.3 vCPU-hours."]}}